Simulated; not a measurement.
{"formula": "Fe", "space_group": "Im-3m", "property": "relaxed structure and ground state", "method": {"name": "r²SCAN0", "program": "dft", "in_general": "The crystal is relaxed with density functional theory in a plane-wave PAW code, using r²SCAN0, a hybrid of r²SCAN with a quarter of exact exchange, with spin. DFT starts from a learned potential's guess (PET-MAD or PET-OMat) where that lies near the starting structure, and from the starting structure too where the guess goes far. A few collinear magnetic orders are tried wherever a moment survives, and the relaxation keeps the starting symmetry unless such an order lowers it. All this is at 0 K, for perfectly ordered crystals, without zero-point energy, spin–orbit coupling, a Hubbard U or long-range dispersion forces. Here r²SCAN relaxes each crystal first and searches its magnetic orders. r²SCAN0 then relaxes it again on a coarser k-mesh, and its energy is corrected to the usual mesh by the change that r²SCAN shows between the two. In HSE06, where we tested it, that leaves an error of about 2 meV per atom in an insulator, and up to 20 in a metal. Where both functionals give a crystal no moments and a gap of over 0.15 eV, and r²SCAN shows that the coarser mesh displaces its structure, that is corrected in the same way.", "caveats": ["In a magnetic alloy or element, r²SCAN0 has several states of the d orbitals, and one of lower symmetry may lie below this one. In our tests in HSE06 one did in four of eight such metals, by 0.04 to 0.21 eV per atom. Opposed spins can themselves lower the symmetry and reach such a state, so the difference between the two orders may be off by as much."]}, "notes": ["In a magnetic alloy or element, r²SCAN0 has several states of the d orbitals, and one of lower symmetry may lie below this one. In our tests in HSE06 one did in four of eight such metals, by 0.04 to 0.21 eV per atom. Opposed spins can themselves lower the symmetry and reach such a state, so the difference between the two orders may be off by as much.", "r²SCAN0 began from r²SCAN's result, and ran on a coarser k-mesh. Its energy is corrected to the usual mesh by the change that r²SCAN shows between the two, which in a metal leaves it uncertain by 5 to 20 meV per atom."], "values": {"volume_Å3_per_atom": 12.25, "density_g_per_cm3": 7.57, "formation_energy_eV_per_atom": -0.006, "band_gap_eV": 0.0, "magnetic_order": "ferromagnetic", "net_spin_moment_μB_per_formula_unit": 2.88, "largest_atomic_spin_moment_μB": 3.17}, "structure": {"cell": {"a": 2.904}, "sites": [["Fe", "2a", 0, 0, 0]], "relaxed_in": "r²SCAN0", "starting_structure": "a measured one from the Crystallography Open Database", "before_relaxation": {"space_group": "Im-3m", "cell": {"a": 2.865}, "sites": [["Fe", "2a", 0, 0, 0]]}}, "measured": ["Measured at 298 K: a = 2.865 Å (Zhang and Guyot, Physics and Chemistry of Minerals, 1999; COD 9006587). The relaxed volume is 4.1% larger."], "notes_on_the_results": {"notes": ["Relaxed Fe: space group Im-3m, 1 atom in the primitive cell, 12.25 Å³ per atom, 7.57 g/cm³", "Neighbours: Fe has 14 Fe (8 at 2.52 and 6 at 2.90 Å).", "Formation energy: −0.006 eV per atom, from ferromagnetic bcc Fe (space group Im-3m).", "Magnetism: ferromagnetic, with a net moment of 2.88 μB per formula unit (μ₀M = 2.741 T). The moments within atomic spheres, whose radii are about 0.4 of each atom's shortest bond and so grow with it, are Fe 3.17 μB. r²SCAN searched the magnetic orders from seven collinear starts, and its best with opposed spins was then relaxed in r²SCAN0 too. In r²SCAN0 that lies 279 meV per Fe above parallel spins, give or take 20 on these k-meshes. In r²SCAN itself, the best order with opposed spins lies 365 meV per Fe above parallel spins.", "r²SCAN had relaxed the crystal to 11.77 Å³ per atom.", "Band gap (r²SCAN0): none, so it is a metal."]}, "run_times": {"this_calculation": ["r²SCAN single point, 15 runs: from 1 s (1 atom, 10×10×10 k-mesh, spin-polarised) to 51 s (2 atoms, 7,744 k-points, spin-polarised) on 4 vCPUs, summing to 2.2 min.", "r²SCAN relaxation, 2 runs (1 atom, spin-polarised): 19 s (20×20×20 k-mesh, 7 steps) and 24 s (16,384 k-points, 4 steps) on 4 vCPUs (Intel Xeon).", "r²SCAN relaxation, 5 runs (spin-polarised): from 34 s (2 atoms, 3,872 k-points, 14 steps) to 1.8 min (2 atoms, 8,664 k-points, 7 steps) on 16 vCPUs (Intel Xeon), summing to 5.2 min.", "r²SCAN0 single point, 4 runs (spin-polarised): from 74 s (1 atom, 16×16×16 k-mesh) to 8.1 min (2 atoms, 2,048 k-points) on 16 vCPUs, summing to 16 min.", "r²SCAN0 relaxation, 3 runs (spin-polarised): from 7.3 min (1 atom, 16×16×16 k-mesh, 5 steps) to 46 min (2 atoms, 2,048 k-points, 11 steps) on 16 vCPUs, summing to 66 min.", "Together these used 23 vCPU-hours."]}}